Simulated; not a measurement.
{"formula": "NaGaCr2O8", "space_group": "C2/m", "property": "dielectric response", "method": {"name": "r²SCAN perturbation theory, at 0 K", "program": "dft", "known_error": "In our tests against measurements, in r²SCAN, electronic permittivities under 5, in transition metals' compounds, were typically 10% off (4 crystals), and static ones under 20 were 4% off (85, mostly measured at room temperature)."}, "notes": ["The indices and the reflectance, at normal incidence, hold well below the gap and above the vibrations, and the polarisability is by Clausius and Mossotti's relation. A single permittivity is a mean over directions, and the single index and the reflectance follow from the mean electronic permittivity. The principal indices are listed lowest first, and the birefringence is their spread.", "Tensors have x along a and y in the plane of a and b, and a Born tensor is that of the atom at its site's listed position, with a row for each direction of the field. An element's sites are numbered in the structure's order.", "The listed frequencies are harmonic, at Γ and transverse, with each degenerate set given once. Stability away from Γ wasn't calculated.", "The remaining notes are on the crystal's structure and ground state.", "The gap in r²SCAN is typically 20 to 30% too narrow, by our tests."], "structure": {"cell": {"a": 8.435, "b": 5.461, "c": 6.819, "beta": 90.57}, "sites": [["Na", "2a", 0, 0, 0], ["Ga", "2c", 0, 0, 0.5], ["Cr", "4i", 0.3624, 0, 0.7254], ["O", "4i", 0.2295, 0, 0.5501], ["O", "4i", 0.281, 0, 0.934], ["O", "8j", 0.026, 0.2474, 0.294]], "relaxed_in": "r²SCAN", "starting_structure": "a calculated one from the Materials Cloud three-dimensional crystals database, as copied in the data set Massive Atomic Diversity"}, "values": {"static_permittivity": 8.04, "electronic_permittivity": 3.56, "ionic_permittivity": 4.47, "refractive_index": 1.89, "principal_refractive_indices": [1.805, 1.886, 1.968], "birefringence": 0.163, "reflectance_below_the_gap": 0.094, "electronic_polarisability_Å3_per_formula_unit": 17.3, "static_permittivity_tensor": [[7.98, 0, -0.02], [0, 10.6, 0], [-0.02, 0, 5.54]], "electronic_permittivity_tensor": [[3.55, 0, -0.04], [0, 3.87, 0], [-0.04, 0, 3.26]], "born_charges_e": [{"site": "Na", "mean": 1.25, "tensor": [[1.17, 0, 0.29], [0, 1.31, 0], [-0.24, 0, 1.26]]}, {"site": "Ga", "mean": 4.24, "tensor": [[4.5, 0, -1.45], [0, 5.21, 0], [0.93, 0, 3.02]]}, {"site": "Cr", "mean": 3.28, "tensor": [[3.26, 0, 0.48], [0, 3.58, 0], [-0.37, 0, 3.0]]}, {"site": "O1", "mean": -1.51, "tensor": [[-2.49, 0, -1.23], [0, -0.68, 0], [-1.18, 0, -1.36]]}, {"site": "O2", "mean": -1.08, "tensor": [[-0.8, 0, 0.57], [0, -0.4, 0], [0.94, 0, -2.03]]}, {"site": "O3", "mean": -1.72, "tensor": [[-1.4, -1.17, 0.38], [-1.17, -2.88, 0.52], [0.13, 0.49, -0.87]]}], "infrared_active_frequencies_cm-1": [113, 125, 159, 167, 204, 221, 230, 255, 320, 364, 369, 414, 456, 465, 840, 870, 950, 1013], "permittivity_that_each_adds": [0.1, 0.19, 0.01, 0.14, 1.31, 0.99, 0.16, 0.36, 0.16, 0.02, 0.04, 0.09, 0.04, 0.07, 0.39, 0.18, 0.15, 0.1], "other_optical_frequencies_cm-1": [119, 123, 148, 154, 225, 294, 374, 404, 409, 414, 445, 796, 857, 963, 1048], "highest_polar_longitudinal_frequency_cm-1": 1067}, "ground_state": {"method": "r²SCAN", "program": "dft", "energy_above_hull_meV_per_atom": 0, "magnetic_order": "none"}, "notes_on_the_results": {"notes": ["Of the 4.47 that the ions add to the mean permittivity, 1.31 comes from the vibration at 204 cm⁻¹ (kinetic energy 56% O, 29% Ga and 10% Na), 0.99 from that at 221 cm⁻¹ (57% Ga, 20% O and 14% Cr) and 0.39 from that at 840 cm⁻¹ (65% O and 34% Cr). The lowest vibration that adds 0.1 or more is at 113 cm⁻¹ (59% Na and 38% O), and adds 0.10. The polar vibrations' mean frequency, weighted by what each adds and taken over inverse squares, is 223 cm⁻¹.", "The lowest optical vibration's kinetic energy is 59% Na and 38% O, and the highest one's 70% O and 30% Cr.", "The structure's symmetry forbids piezoelectricity."]}, "run_times": {"this_property": ["r²SCAN DFPT Γ-point phonons, permittivity and Born charges with their ground state (12 atoms, 96 k-points, further k-points of its own for the field's response): 42 s on 16 vCPUs (Intel Xeon)."]}}